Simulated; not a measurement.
{"formula": "CoRhP", "space_group": "Pnma", "property": "Bader charges", "method": {"name": "r²SCAN, with Bader's analysis of the density", "program": "our DFT code", "known_error": "In our tests on over 100 crystals, our DFT code's and VASP's mean charges of an element differed by 0.01 e in the median, and by about 0.3 e at most, in perchlorates, where our DFT code's match a calculation with all the electrons."}, "notes": ["A Bader charge is not an oxidation state: in a salt it's usually smaller, and in an alloy it also counts how the atoms share the space.", "Our own script averages the atoms' charges, and gives any maximum of the density on a bond between two like atoms of a non-metal or metalloid to those atoms.", "Electrons between the atoms, as in an electride, count as an atom's unless the density has a maximum there.", "The remaining notes are on the crystal's structure and ground state.", "r²SCAN puts the magnetic metals Cr, Fe and Co too low in energy beside many of their compounds, so one that has been made can seem unstable, most of all where that element is among its competing phases.", "r²SCAN can give a metal moments that are too large, or that the real one lacks, and can choose the wrong order."], "caution": "The crystal's structure or ground state is in some doubt; see the notes after the results.", "values": {"mean_charges_e": {"Co": 0.24, "Rh": 0.0, "P": -0.24}, "mean_basin_volumes_Å3": {"Co": 9.3, "Rh": 13.7, "P": 11.9}}, "structure": {"cell": {"a": 5.805, "b": 3.628, "c": 6.634}, "sites": [["Co", "4c", 0.1386, 0.25, 0.0646], ["Rh", "4c", 0.0395, 0.25, 0.6649], ["P", "4c", 0.2678, 0.25, 0.3753]], "relaxed_in": "r²SCAN", "starting_structure": "a calculated one from the Alexandria database"}, "ground_state": {"method": "r²SCAN", "program": "our DFT code", "energy_above_hull_meV_per_atom": 69, "magnetic_order": "ferromagnetic", "kind_of_order_is_decided_in_this_method": false}, "notes_on_the_results": {"notes": ["The remaining notes are on the crystal's structure and ground state.", "Another structure of this formula, one built by analogy with a form of NiRhP, in space group P4/nmm, lies 21 meV per atom below the crystal.", "The magnetic order is undecided, since the lowest states are too close to rank with confidence."]}, "run_times": {"this_property": ["Our DFT code, r²SCAN single point with Bader charges (12 atoms, 720 k-points, spin-polarised): 2.4 min on 16 vCPUs (Intel Xeon)."]}}